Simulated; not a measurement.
{"formula": "CoSnAs", "space_group": "P2_1/c", "property": "relaxed structure and formation energy", "method": {"name": "r²SCAN", "program": "dft", "known_error": "On compounds other than oxides and halides in our tests, it missed measured formation enthalpies by 0.06 eV per atom and volumes by 1.6% on average. Its competing phases and elements may have used any of our builds. Put on one zero, their energies agreed within 0.13 meV per atom in nine of ten, but about one magnetic run in fifty ended in another state."}, "notes": ["A learned potential took the relaxation's first steps, and DFT finished it. No distortion of lower symmetry was looked for, except any that an order of spins or orbitals brings, so the crystal may be unstable against one.", "The values with spin–orbit coupling rest on a further run, with no atom moved. All the others leave it out.", "The hull is built from a list of measured and predicted phases of these elements, in the same method. Most of those were relaxed by a learned potential and then loosely by DFT, which in a few left the potential's cell as it was.", "In our tests the cohesive energies of 22 transition metals missed by 0.4 eV per atom on average, and a compound carries its elements' errors in proportion.", "The states at the Fermi level are averaged over about 0.1 eV.", "Our list of phases has no other structure of this formula, so none was compared.", "r²SCAN puts the magnetic metals Cr, Fe and Co too low in energy beside many of their compounds, so one that has been made can seem unstable, most of all where that element is among its competing phases. In our tests, the formation energies of CoSb, Co₂P, Zr₂Co, HfCo₂, FeGe, FeSi and Cr₃Si lay about 0.1 to 0.2 eV per atom above measured ones, but those of Pt's alloys with Cr or Fe (CrPt₃, FePt, FePt₃ and Fe₃Pt) lay about as far below. r²SCAN puts grey tin, the reference for Sn, about 0.1 eV per atom too far below white tin, the metal (against the real difference in Mehl et al., arXiv:2010.07168). So a metal's formation energy can be about 0.1 eV too high for each Sn atom, as our fit to measured intermetallics also finds, with a wide scatter. That changes its energy above the hull only where elemental Sn is a competing phase."], "structure": {"cell": {"a": 6.232, "b": 6.046, "c": 6.27, "beta": 114.78}, "sites": [["Co", "4e", 0.1979, 0.022, 0.1983], ["Sn", "4e", 0.3578, 0.6408, 0.1224], ["As", "4e", 0.1462, 0.1409, 0.8378]], "relaxed_in": "r²SCAN", "before_relaxation": {"source": "a calculated one from the Alexandria database", "space_group": "P2_1/c", "cell": {"a": 6.304, "b": 6.084, "c": 6.355, "beta": 115.78}, "sites": [["Co", "4e", 0.1974, 0.0221, 0.1982], ["Sn", "4e", 0.3563, 0.6423, 0.1227], ["As", "4e", 0.1476, 0.1406, 0.8383]]}}, "values": {"formation_energy_eV_per_atom": -0.073, "energy_above_hull_meV_per_atom": 66, "cohesive_energy_eV_per_atom": 3.69, "band_gap_eV": 0.0, "states_at_fermi_level_per_eV_per_atom": 0.45, "unenhanced_sommerfeld_coefficient_mJ_per_K2_per_mol_of_atoms": 1.06, "density_g_per_cm3": 7.82, "volume_Å3_per_atom": 17.87, "magnetic_order": "none", "formation_energy_with_spin_orbit_eV_per_atom": -0.072, "band_gap_with_spin_orbit_eV": 0.0, "states_at_fermi_level_with_spin_orbit_per_eV_per_atom": 0.45, "dimensions_of_bonding": 3, "is_polar": false, "nearest_neighbours_Å": {"Co–As": 2.26, "Co–Sn": 2.61}, "neighbours": {"Co": "3 As (1 at 2.26, 1 at 2.28 and 1 at 2.29 Å), 3 Sn (2 at 2.61 and 1 at 2.63 Å) and 1 Co at 2.68 Å", "Sn": "3 Co (2 at 2.61 and 1 at 2.63 Å), 3 As (1 at 2.82, 1 at 3.25 and 1 at 3.27 Å) and 1 Sn at 3.27 Å [4 more As at 3.48 to 3.51 Å]", "As": "3 Co (1 at 2.26, 1 at 2.28 and 1 at 2.29 Å) and 3 Sn (1 at 2.82, 1 at 3.25 and 1 at 3.27 Å)"}, "lowest_mixture_of_other_formulas": [{"formula": "CoAs2", "space_group": "P2_1/c", "share_of_atoms": 0.5, "formation_energy_eV_per_atom": -0.277, "structure_is_from": "the Materials Project"}, {"formula": "Sn", "share_of_atoms": 0.333}, {"formula": "Co", "share_of_atoms": 0.167}], "energy_above_that_mixture_meV_per_atom": 66}, "notes_on_the_results": {"notes": ["Through its 3 As, Co shares an edge with 1 Co, and corners with 4 Co (Co–As–Co 128 to 133°) and 9 Sn. Through its 3 As, Sn shares an edge with 1 Sn, and corners with 9 Co and 4 Sn (Sn–As–Sn 70 to 127°).", "The formation energy is relative to ferromagnetic fcc Co (lower in r²SCAN than its usual form), grey Sn and black As (not its usual form).", "The relaxed crystal is itself among the listed phases, one from Alexandria.", "No lower state came from starting with parallel or opposed spins."]}, "run_times": {"relaxation_and_ground_state": ["The learned potential PET-OMat, first guess at the structure, which DFT may not use (12 atoms): 10 s on 4 vCPUs (AMD EPYC).", "r²SCAN single point, 12 runs: from 7 s (12 atoms, 144 k-points, light settings) to 1.7 min (12 atoms, 144 k-points, spin-polarised, light settings) on 4 vCPUs, summing to 9.3 min.", "r²SCAN relaxation (12 atoms, 192 k-points, 7 steps): 45 s on 4 vCPUs (Intel Xeon 6975P-C).", "r²SCAN single point with band energies (12 atoms, 240 k-points, bands at 298 k-points): 2.0 min on 4 vCPUs (Intel Xeon Platinum 8375C).", "r²SCAN single point with density of states (12 atoms, 96 k-points, 768-point k-mesh for the density of states): 34 s on 4 vCPUs (Intel Xeon 6975P-C).", "r²SCAN+SOC single point with density of states (12 atoms, 96 k-points, 768-point k-mesh for the density of states): 69 s on 16 vCPUs (AMD EPYC).", "Together these used 70 vCPU-minutes."]}}